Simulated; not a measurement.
{"material": "amorphous SiO₂/largely crystalline HfO₂ with an oxide layer of 75% Y and 25% Li", "family": "dipole layers between amorphous silica and largely crystalline hafnia", "design": {"dopant": "Li", "codopant": "Y", "share": 75}, "added_cations_1e14_per_cm2": {"Li": 1.81, "Y": 5.44}, "method": "Learned potentials made this structure. NEP89 quenched the two films, and PET-MAD relaxed them, and then, with every mass set to 25 u, melted the middle of the stack at 5000 K, held it at 3200 K for 4.5 ps, cooled it to 1400 K in 9 ps and then to 100 K, and relaxed it. r²SCAN at 500 eV (PAW, Γ point, dipole correction) then relaxed it for up to 12 steps, towards 0.12 eV/Å. Atoms tagged 0 stayed where the potentials put them, and those tagged 2 moved as one body. The undoped stacks' and crystalline oxides' values were calculated beforehand in the DFT code, with the same PAW files. A threshold shift is the vacuum step of a blank, which is the same stack with a layer of HfO₂, less this stack's.", "check_against_measurements": "This method missed its check: for six elements, differences between mean shifts were 0.32 V off, where 0.25 was allowed and predicting no change gives 0.44. That supports a large change's direction, and not its size. The other quantities are unchecked. No measured shift was compared for Li. Measured with Y alone, in other stacks: −0.14 V for 0.1 nm of its oxide, and −0.22 V for 0.7 nm (Zheng et al., IEEE Transactions on Electron Devices, 2022).", "limits": "There is no silicon channel, gate metal or fixed charge, and the layer was put at the interface by hand. The potentials have no explicit long-range electrostatics. PET-MAD's energies favour large dipoles more than r²SCAN's do, so it probably exaggerates differences between layers. The slab's free faces can set its gap. The melt's height is fixed by an assumed volume for each oxide, which the added thickness mostly repeats.", "note": "This is one small glass. Its step scatters from glass to glass by 0.6 to 1.2 V, depending on the layer, so only the mean of many is a prediction. A state's shares are as the DFT code divides it among the atoms, and another division would give other shares.", "zero_of_the_shifts": "The blank only adds HfO₂ to HfO₂, which should shift nothing, yet its vacuum step lies 0.26 ± 0.05 V from that of the stack with no layer, for an unknown cause. So the zero of these shifts is unsure by about that much, and those from the blank were mostly more negative than the measured ones.", "threshold_shift_of_all_cells_V": {"mean": -0.529, "standard_error": 0.073, "cells": 128, "mean_from_the_stack_with_no_layer": -0.265}, "r2SCAN": {"vacuum_step_hafnia_less_silica_eV": -1.462, "slab_gap_eV": 3.471, "highest_filled_state_shares": {"O": 0.93, "Si": 0.05, "Hf": 0.0, "Y": 0.0, "Li": 0.02}, "lowest_empty_state_shares": {"O": 0.42, "Si": 0.0, "Hf": 0.56, "Y": 0.02, "Li": 0.0}, "threshold_shift_V": 0.714, "largest_force_left_eV_per_angstrom": 0.455, "dopants": {"Li": {"effective_coordination_number": 2.25, "oxygen_bond_angstrom": 1.914, "share_of_its_oxygens_on_Si": 0.6, "share_of_its_oxygens_on_Hf": 0.4}, "Y": {"effective_coordination_number": 4.61, "oxygen_bond_angstrom": 2.252, "share_of_its_oxygens_on_Si": 0.43, "share_of_its_oxygens_on_Hf": 0.57}}, "Si_O_Si_bridges": 42, "oxygens_on_one_Si": 12, "O_O_bonds": 0}, "structure_from_the_learned_potentials": {"cell_angstrom": [10.5, 10.5, 29.0], "elements": "O Si Si O Si Si O O O O O O O O Si Si O Si O O Si O Si O O O O O O O O O Si Si Si Si O Si O O O O O O O O O Si Si Si O O Si O Si Si Si O O Si O Si O O O O O O O O Si O O O O Hf O Hf Hf O O Hf O O Hf O O O O O O O O O Hf O O O O Hf Hf O Hf Hf Hf O O Hf O Hf O O Hf Hf Hf O Hf O Hf Hf O Hf O O O O O O O O O O O O Hf O O Hf O O Hf Hf O O Y O O O Li Y O O O O O Y O Y O Y Li Y", "tags": "001111010100100111101010100001111000001110011111100001000101111000001001212112212111211222221112121212211222212222211212111111122121111222211212111111111111111111", "positions_angstrom": [[3.792, 8.636, 7.797], [7.759, 6.128, 6.064], [9.594, 1.132, 9.54], [5.601, 9.702, 12.759], [10.398, 8.837, 9.007], [1.448, 10.498, 10.877], [2.529, 9.743, 5.868], [4.079, 5.53, 10.017], [0.84, 8.974, 7.671], [9.698, 7.378, 9.075], [9.82, 1.981, 8.2], [0.315, 0.647, 6.18], [0.891, 9.07, 10.278], [5.934, 2.507, 5.774], [5.158, 8.145, 8.538], [2.976, 3.449, 13.978], [8.572, 1.873, 10.531], [3.108, 1.555, 9.122], [3.307, 6.953, 14.493], [5.305, 6.587, 8.156], [10.488, 4.1, 13.678], [7.894, 6.068, 7.675], [4.074, 6.917, 10.948], [7.062, 10.428, 5.728], [7.642, 4.01, 11.943], [6.581, 5.103, 5.616], [7.075, 1.338, 7.926], [5.059, 8.904, 5.491], [7.426, 7.683, 5.655], [6.377, 0.143, 10.296], [4.91, 8.114, 10.135], [6.217, 2.721, 10.085], [8.676, 5.188, 11.542], [0.003, 4.905, 6.203], [1.467, 10.311, 6.953], [2.9, 5.617, 5.997], [6.392, 8.9, 7.796], [5.436, 4.038, 6.081], [5.044, 6.737, 12.308], [2.652, 7.27, 11.49], [6.806, 1.582, 12.428], [0.161, 3.307, 6.05], [8.515, 2.015, 5.877], [8.09, 6.616, 11.825], [1.37, 10.367, 12.468], [8.176, 5.45, 15.997], [2.746, 3.051, 9.371], [7.316, 2.603, 11.27], [6.065, 1.349, 9.205], [7.073, 1.446, 6.307], [10.377, 5.223, 7.802], [4.625, 1.343, 8.505], [3.629, 8.592, 6.161], [8.956, 4.971, 9.942], [6.535, 8.962, 6.157], [9.963, 1.967, 6.58], [4.356, 5.309, 8.421], [1.456, 3.44, 13.422], [9.2, 5.596, 5.482], [4.395, 6.081, 13.683], [2.952, 0.503, 10.462], [6.734, 0.017, 11.923], [9.318, 10.073, 9.095], [1.372, 5.433, 5.529], [4.016, 4.548, 5.41], [2.956, 5.472, 7.623], [5.168, 4.098, 7.697], [2.117, 0.875, 8.026], [9.428, 2.971, 14.077], [3.246, 7.139, 5.589], [9.157, 5.873, 8.655], [3.642, 2.005, 13.959], [4.352, 7.395, 23.59], [4.677, 6.456, 19.595], [0.854, 10.209, 23.545], [6.092, 4.951, 19.413], [9.931, 1.018, 18.484], [0.854, 3.589, 22.055], [4.354, 8.841, 22.068], [0.479, 3.571, 19.859], [6.106, 5.004, 21.573], [2.655, 10.033, 19.424], [1.034, 7.237, 16.134], [7.889, 8.598, 20.031], [4.353, 3.588, 22.057], [9.643, 7.943, 13.995], [0.163, 3.226, 16.79], [6.106, 10.254, 21.583], [0.853, 4.955, 23.53], [7.851, 10.208, 23.544], [7.856, 4.956, 23.53], [2.604, 5.003, 21.574], [1.734, 9.631, 14.826], [10.256, 5.778, 17.693], [2.961, 5.353, 19.478], [7.851, 2.151, 23.586], [0.844, 9.092, 19.789], [7.851, 7.396, 23.589], [4.391, 3.831, 19.861], [6.102, 6.251, 23.16], [2.884, 8.441, 15.812], [4.351, 2.149, 23.588], [0.854, 8.843, 22.07], [1.436, 5.026, 16.514], [6.047, 8.242, 19.061], [2.604, 2.474, 21.773], [9.604, 7.728, 21.778], [7.853, 8.842, 22.069], [9.602, 10.255, 21.588], [9.738, 5.07, 19.516], [6.102, 7.728, 21.777], [2.603, 10.255, 21.586], [9.602, 6.25, 23.16], [9.602, 1.007, 23.169], [2.603, 6.25, 23.16], [5.58, 4.611, 17.425], [6.454, 6.327, 16.452], [0.853, 2.151, 23.585], [0.925, 2.325, 18.344], [6.103, 1.004, 23.167], [2.393, 3.899, 18.084], [8.998, 9.772, 18.848], [7.118, 6.502, 18.56], [2.577, 6.335, 17.723], [7.144, 9.913, 18.109], [4.375, 9.71, 15.296], [2.938, 3.907, 15.578], [9.602, 2.476, 21.774], [4.357, 10.207, 23.542], [0.994, 6.263, 19.833], [4.354, 4.954, 23.53], [2.415, 8.975, 17.756], [6.222, 1.839, 16.4], [10.094, 4.937, 12.319], [0.941, 7.58, 18.248], [9.604, 5.003, 21.573], [6.101, 2.475, 21.774], [7.852, 3.59, 22.056], [2.604, 7.729, 21.778], [2.663, 1.247, 18.419], [9.475, 6.996, 15.736], [2.603, 1.006, 23.168], [4.372, 9.157, 19.874], [0.853, 7.395, 23.589], [10.053, 10.037, 13.876], [7.52, 7.953, 15.514], [5.42, 8.019, 17.185], [7.949, 4.097, 19.793], [1.633, 4.328, 8.907], [7.143, 7.837, 13.203], [0.454, 1.168, 10.394], [9.655, 8.405, 17.558], [8.11, 9.748, 12.37], [8.608, 0.41, 15.365], [5.736, 6.064, 14.593], [4.404, 2.84, 17.021], [3.85, 4.615, 13.267], [8.488, 2.464, 15.904], [0.186, 5.246, 14.851], [3.461, 10.47, 13.421], [1.034, 7.218, 12.19], [6.498, 10.064, 16.037]]}, "structure_after_r2SCAN": {"cell_angstrom": [10.5, 10.5, 29.0], "elements": "O Si Si O Si Si O O O O O O O O Si Si O Si O O Si O Si O O O O O O O O O Si Si Si Si O Si O O O O O O O O O Si Si Si O O Si O Si Si Si O O Si O Si O O O O O O O O Si O O O O Hf O Hf Hf O O Hf O O Hf O O O O O O O O O Hf O O O O Hf Hf O Hf Hf Hf O O Hf O Hf O O Hf Hf Hf O Hf O Hf Hf O Hf O O O O O O O O O O O O Hf O O Hf O O Hf Hf O O Y O O O Li Y O O O O O Y O Y O Y Li Y", "tags": "001111010100100111101010100001111000001110011111100001000101111000001001212112212111211222221112121212211222212222211212111111122121111222211212111111111111111111", "positions_angstrom": [[3.792, 8.636, 7.797], [7.759, 6.128, 6.064], [9.655, 1.102, 9.528], [5.837, 9.339, 12.424], [10.437, 8.81, 9.025], [1.514, 10.466, 10.883], [2.529, 9.743, 5.868], [3.894, 5.649, 9.988], [0.84, 8.974, 7.671], [9.71, 7.363, 9.094], [9.82, 1.981, 8.2], [0.315, 0.647, 6.18], [0.981, 9.052, 10.243], [5.934, 2.507, 5.774], [5.158, 8.145, 8.538], [3.372, 2.825, 13.663], [8.607, 1.825, 10.49], [3.114, 1.556, 9.116], [3.552, 6.035, 14.439], [5.305, 6.587, 8.156], [10.914, 3.638, 13.298], [7.894, 6.068, 7.675], [4.156, 6.949, 10.994], [7.062, 10.428, 5.728], [7.735, 3.842, 12.004], [6.581, 5.103, 5.616], [7.075, 1.338, 7.926], [5.059, 8.904, 5.491], [7.426, 7.683, 5.655], [6.49, 0.051, 10.175], [4.996, 8.087, 10.136], [6.202, 2.618, 10.174], [8.859, 4.934, 11.534], [0.003, 4.905, 6.203], [1.467, 10.311, 6.953], [2.9, 5.617, 5.997], [6.392, 8.9, 7.796], [5.436, 4.038, 6.081], [5.182, 6.359, 12.179], [3.035, 7.68, 11.842], [6.954, 1.324, 12.4], [0.161, 3.307, 6.05], [8.515, 2.015, 5.877], [8.453, 6.353, 12.094], [1.503, 10.268, 12.471], [8.591, 4.907, 15.657], [2.775, 3.061, 9.358], [7.358, 2.458, 11.302], [6.071, 1.312, 9.194], [7.073, 1.446, 6.307], [10.377, 5.223, 7.802], [4.625, 1.343, 8.505], [3.629, 8.592, 6.161], [8.848, 4.934, 9.894], [6.535, 8.962, 6.157], [9.963, 1.967, 6.58], [4.356, 5.309, 8.421], [1.904, 3.06, 13.019], [9.2, 5.596, 5.482], [4.737, 5.44, 13.493], [2.997, 0.479, 10.423], [6.929, -0.2, 11.753], [9.361, 10.047, 9.106], [1.372, 5.433, 5.529], [4.016, 4.548, 5.41], [2.956, 5.472, 7.623], [5.168, 4.098, 7.697], [2.117, 0.875, 8.026], [9.895, 2.471, 13.728], [3.246, 7.139, 5.589], [9.157, 5.873, 8.655], [3.948, 1.364, 13.62], [4.786, 6.901, 23.218], [5.122, 5.994, 19.321], [1.288, 9.716, 23.174], [6.532, 4.493, 19.062], [10.579, 0.427, 18.27], [1.288, 3.096, 21.684], [4.788, 8.347, 21.696], [0.91, 3.072, 19.506], [6.54, 4.511, 21.202], [3.062, 9.624, 19.052], [1.467, 6.766, 15.819], [8.328, 8.106, 19.67], [4.787, 3.095, 21.686], [10.277, 7.763, 13.882], [0.436, 2.796, 16.495], [6.54, 9.761, 21.212], [1.287, 4.461, 23.158], [8.285, 9.715, 23.173], [8.29, 4.462, 23.159], [3.038, 4.51, 21.203], [2.446, 8.799, 14.488], [10.714, 5.335, 17.333], [3.388, 4.935, 19.126], [8.285, 1.657, 23.214], [1.322, 8.583, 19.47], [8.285, 6.902, 23.217], [4.812, 3.353, 19.45], [6.536, 5.757, 22.788], [3.604, 7.79, 15.639], [4.785, 1.655, 23.217], [1.288, 8.349, 21.699], [1.923, 4.667, 16.087], [6.436, 7.771, 18.733], [3.038, 1.981, 21.401], [10.038, 7.234, 21.407], [8.287, 8.348, 21.697], [10.036, 9.761, 21.217], [10.192, 4.575, 19.13], [6.536, 7.234, 21.406], [3.037, 9.762, 21.214], [10.036, 5.756, 22.789], [10.036, 0.514, 22.798], [3.037, 5.757, 22.788], [5.979, 4.199, 17.1], [6.911, 5.864, 16.166], [1.287, 1.658, 23.213], [1.345, 1.886, 17.948], [6.537, 0.51, 22.795], [2.746, 3.55, 17.729], [9.388, 9.307, 18.494], [7.554, 6.046, 18.227], [3.079, 5.977, 17.376], [7.519, 9.439, 17.787], [5.035, 8.935, 14.85], [3.274, 3.262, 15.272], [10.036, 1.982, 21.403], [4.791, 9.713, 23.17], [1.434, 5.786, 19.47], [4.788, 4.461, 23.159], [2.82, 8.588, 17.39], [6.528, 1.486, 16.189], [10.338, 4.41, 11.985], [1.368, 7.147, 17.901], [10.038, 4.51, 21.201], [6.535, 1.982, 21.402], [8.286, 3.096, 21.684], [3.038, 7.236, 21.406], [3.152, 0.868, 18.056], [9.916, 6.584, 15.386], [3.037, 0.512, 22.796], [4.762, 8.716, 19.5], [1.287, 6.902, 23.218], [10.091, 9.867, 13.544], [7.932, 7.496, 15.247], [5.699, 7.437, 16.92], [8.387, 3.616, 19.418], [1.656, 4.365, 8.976], [7.091, 7.524, 13.108], [0.488, 1.126, 10.427], [10.073, 7.954, 17.225], [8.309, 9.542, 12.224], [8.895, 0.203, 15.184], [6.111, 5.641, 14.323], [4.72, 2.401, 16.885], [4.391, 3.946, 13.026], [8.838, 2.378, 15.544], [0.594, 4.801, 14.474], [3.726, 9.792, 13.051], [1.66, 7.438, 13.268], [6.913, 9.869, 15.76]]}, "run_times": ["melt and quench of 2 cells with the learned potential PET-MAD, 64 runs (162 atoms): 1,920 to 5,790 s each on 4 vCPUs (AMD EPYC, Intel Xeon).", "r²SCAN relaxation, 128 runs (162 atoms): 92 to 1,271 s each on 16 vCPUs (AMD EPYC, Intel Xeon).", "HSE06 single point, 4 runs (162 atoms): 438 to 804 s each on 16 vCPUs (AMD EPYC, Intel Xeon)."]}